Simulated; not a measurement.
{"material": "amorphous Lu₀.₆Ta₀.₄O₁.₁₆N₀.₅ on GaN", "family": "amorphous insulators on GaN and silicon carbide", "design": {"channel": "GaN", "host": "Lu", "guest": "Ta", "share": 0.4, "nitrogen": 0.3}, "what": "one periodic stack of amorphous Lu₀.₆Ta₀.₄O₁.₁₆N₀.₅ and GaN(0001), with two interfaces", "formula": "Ga120Lu24Ta16H18N142O52", "method": "Quenched from the melt with the learned potential PET-MAD, and partly relaxed in r²SCAN with the channel's inner planes held. The barriers use this stack's line-up, HSE06 edges for the channel, and dielectric-dependent PBE0 edges for the vibrating glass. The channel is two mirrored halves, whose backs are capped with hydrogen and face each other across a gap.", "check_against_measurements": {"summary": "Barriers for holes were compared with 18 photoemission values from three groups, mostly of simple oxides on GaN. A change of insulator within one group's values was 0.63 eV off, against 1.03 eV for predicting no change, but among the metal oxides alone it was hardly better than predicting no change. Barriers for electrons failed the same check (1.6 eV off, no better than no change), and oxynitrides, the interface's own dipole and the other properties are unchecked.", "properties": {"barrier for holes": {"bar": "missed, with an error in a change of 0.63 eV, where 0.5 was allowed and predicting no change gives 1.03", "least_change_taken_as_resolved": "0.65 eV"}}, "failed": {"barrier for electrons": "an error in a change of 1.63 eV, against a bar of 0.50 and 1.60 for predicting no change"}}, "known_limit": "Against 12 measured cases on GaN and SiC, ten of this method's conduction edges were within about 0.8 eV, as often high as low. MgO's was about 3 eV too low, and that of an oxide of Al and Ti 1.5 eV too high. So a change in the barrier for electrons between insulators was no better than predicting none.", "caveats": ["By our own rule, a cell is partly crystallised if its cations' strongest Bragg peak is over half a perfect crystal's. Glassy ones have 0.15 to 0.4 of it, and some lie between.", "The hybrid's gaps of these glasses can miss those of real films by about 2 eV either way. Silica's is 9.9 eV against a measured 8.9 (Afanas'ev and Stesmans, 2000), and MgO's barriers on GaN are 2.3 eV for holes and 0.1 for electrons, against a measured 1.2 and 2.8 (Supardan and colleagues, 2019)."], "quench_ps": 13.8, "partly_crystallised": false, "strongest_bragg_peak_of_the_cations": 0.207, "barriers_ev": {"electrons": 1.362, "holes": -0.408}, "r2scan_gap_at_one_k_point_ev": 1.143, "largest_force_left_ev_angstrom": 0.034, "structure_from_learned_potential": {"lattice_angstrom": [[9.567, 5.524, 0.0], [-9.567, 5.524, 0.0], [0.0, 0.0, 47.27]], "sites_fractional": [["Ga", 0.997, 0.4985, 0.5932], ["Ga", 0.1649, 0.8331, 0.5941], ["Ga", 0.9943, 0.0014, 0.5929], ["Ga", 0.1631, 0.3326, 0.5931], ["Ga", 0.3259, 0.6606, 0.5918], ["Ga", 0.3271, 0.1639, 0.5954], ["Ga", 0.4974, 0.4996, 0.5933], ["Ga", 0.6677, 0.8338, 0.5908], ["Ga", 0.501, 0.0109, 0.5944], ["Ga", 0.6671, 0.3338, 0.5941], ["Ga", 0.8324, 0.6664, 0.5905], ["Ga", 0.8306, 0.1665, 0.5941], ["N", 0.1625, 0.6667, 0.5798], ["N", 0.3307, 0.0008, 0.5807], ["N", 0.1644, 0.1669, 0.5805], ["N", 0.33, 0.4973, 0.5793], ["N", 0.4953, 0.8351, 0.5816], ["N", 0.4969, 0.3301, 0.5814], ["N", 0.6629, 0.6644, 0.5783], ["N", 0.8315, 0.0026, 0.5787], ["N", 0.6676, 0.17, 0.5799], ["N", 0.8311, 0.4975, 0.579], ["N", 0.0002, 0.8365, 0.5799], ["N", 0.9979, 0.3323, 0.5797], ["Ga", 0.1657, 0.6667, 0.5384], ["Ga", 0.3331, 0.0003, 0.5391], ["Ga", 0.1669, 0.1669, 0.5388], ["Ga", 0.333, 0.4993, 0.5382], ["Ga", 0.4992, 0.8341, 0.5389], ["Ga", 0.4997, 0.3325, 0.5393], ["Ga", 0.6658, 0.6659, 0.5377], ["Ga", 0.8338, 0.0011, 0.5379], ["Ga", 0.6672, 0.1673, 0.5386], ["Ga", 0.8329, 0.4988, 0.5381], ["Ga", 0.0007, 0.8343, 0.5384], ["Ga", 0.9997, 0.333, 0.5386], ["N", 0.0, 0.5, 0.5251], ["N", 0.1667, 0.8333, 0.5251], ["N", 0.0, 0.0, 0.5251], ["N", 0.1667, 0.3333, 0.5251], ["N", 0.3333, 0.6667, 0.5251], ["N", 0.3333, 0.1667, 0.5251], ["N", 0.5, 0.5, 0.5251], ["N", 0.6667, 0.8333, 0.5251], ["N", 0.5, 0.0, 0.5251], ["N", 0.6667, 0.3333, 0.5251], ["N", 0.8333, 0.6667, 0.5251], ["N", 0.8333, 0.1667, 0.5251], ["Ga", 0.0, 0.5, 0.4837], ["Ga", 0.1667, 0.8333, 0.4837], ["Ga", 0.0, 0.0, 0.4837], ["Ga", 0.1667, 0.3333, 0.4837], ["Ga", 0.3333, 0.6667, 0.4837], ["Ga", 0.3333, 0.1667, 0.4837], ["Ga", 0.5, 0.5, 0.4837], ["Ga", 0.6667, 0.8333, 0.4837], ["Ga", 0.5, 0.0, 0.4837], ["Ga", 0.6667, 0.3333, 0.4837], ["Ga", 0.8333, 0.6667, 0.4837], ["Ga", 0.8333, 0.1667, 0.4837], ["N", 0.1667, 0.6667, 0.4701], ["N", 0.3333, 1.0, 0.4701], ["N", 0.1667, 0.1667, 0.4701], ["N", 0.3333, 0.5, 0.4701], ["N", 0.5, 0.8333, 0.4701], ["N", 0.5, 0.3333, 0.4701], ["N", 0.6667, 0.6667, 0.4701], ["N", 0.8333, 1.0, 0.4701], ["N", 0.6667, 0.1667, 0.4701], ["N", 0.8333, 0.5, 0.4701], ["N", 0.0, 0.8333, 0.4701], ["N", 1.0, 0.3333, 0.4701], ["Ga", 0.1667, 0.6667, 0.4287], ["Ga", 0.3333, 1.0, 0.4287], ["Ga", 0.1667, 0.1667, 0.4287], ["Ga", 0.3333, 0.5, 0.4287], ["Ga", 0.5, 0.8333, 0.4287], ["Ga", 0.5, 0.3333, 0.4287], ["Ga", 0.6667, 0.6667, 0.4287], ["Ga", 0.8333, 1.0, 0.4287], ["Ga", 0.6667, 0.1667, 0.4287], ["Ga", 0.8333, 0.5, 0.4287], ["Ga", 0.0, 0.8333, 0.4287], ["Ga", 1.0, 0.3333, 0.4287], ["N", 0.0, 0.5, 0.4152], ["N", 0.1667, 0.8333, 0.4152], ["N", 0.0, 0.0, 0.4152], ["N", 0.1667, 0.3333, 0.4152], ["N", 0.3333, 0.6667, 0.4152], ["N", 0.3333, 0.1667, 0.4152], ["N", 0.5, 0.5, 0.4152], ["N", 0.6667, 0.8333, 0.4152], ["N", 0.5, 0.0, 0.4152], ["N", 0.6667, 0.3333, 0.4152], ["N", 0.8333, 0.6667, 0.4152], ["N", 0.8333, 0.1667, 0.4152], ["Ga", 0.0, 0.5, 0.3738], ["Ga", 0.1667, 0.8333, 0.3738], ["Ga", 0.0, 0.0, 0.3738], ["Ga", 0.1667, 0.3333, 0.3738], ["Ga", 0.3333, 0.6667, 0.3738], ["Ga", 0.3333, 0.1667, 0.3738], ["Ga", 0.5, 0.5, 0.3738], ["Ga", 0.6667, 0.8333, 0.3738], ["Ga", 0.5, 0.0, 0.3738], ["Ga", 0.6667, 0.3333, 0.3738], ["Ga", 0.8333, 0.6667, 0.3738], ["Ga", 0.8333, 0.1667, 0.3738], ["N", 0.1667, 0.6667, 0.3602], ["N", 0.3333, 1.0, 0.3602], ["N", 0.1667, 0.1667, 0.3602], ["N", 0.3333, 0.5, 0.3602], ["N", 0.5, 0.8333, 0.3602], ["N", 0.5, 0.3333, 0.3602], ["N", 0.6667, 0.6667, 0.3602], ["N", 0.8333, 1.0, 0.3602], ["N", 0.6667, 0.1667, 0.3602], ["N", 0.8333, 0.5, 0.3602], ["N", 0.0, 0.8333, 0.3602], ["N", 1.0, 0.3333, 0.3602], ["H", 0.3333, 1.0, 0.3387], ["H", 0.1667, 0.1667, 0.3387], ["H", 0.3333, 0.5, 0.3387], ["H", 0.5, 0.8333, 0.3387], ["H", 0.6667, 0.6667, 0.3387], ["H", 0.6667, 0.1667, 0.3387], ["H", 0.8333, 0.5, 0.3387], ["H", 0.0, 0.8333, 0.3387], ["H", 1.0, 0.3333, 0.3387], ["Ga", 0.005, 0.5035, 0.0032], ["Ga", 0.1649, 0.834, 0.9982], ["Ga", 0.002, 0.0079, 0.9991], ["Ga", 0.1699, 0.339, 0.999], ["Ga", 0.3334, 0.6722, 0.9982], ["Ga", 0.3328, 0.1711, 0.9968], ["Ga", 0.4986, 0.5072, 0.9982], ["Ga", 0.6723, 0.8437, 0.9985], ["Ga", 0.499, 0.0017, 0.0072], ["Ga", 0.6653, 0.3385, 0.0007], ["Ga", 0.8358, 0.6728, 0.0075], ["Ga", 0.8387, 0.1728, 0.0037], ["N", 0.1693, 0.6731, 0.014], ["N", 0.3317, 0.0031, 0.0129], ["N", 0.1702, 0.1727, 0.013], ["N", 0.3333, 0.5067, 0.0132], ["N", 0.5027, 0.8359, 0.0136], ["N", 0.4988, 0.3384, 0.0121], ["N", 0.6683, 0.6739, 0.0131], ["N", 0.8352, 0.0041, 0.0144], ["N", 0.6667, 0.1711, 0.0141], ["N", 0.8342, 0.5034, 0.0143], ["N", 0.0025, 0.8403, 0.0142], ["N", 0.0055, 0.3378, 0.0154], ["Ga", 0.1683, 0.6684, 0.055], ["Ga", 0.331, 0.0007, 0.0551], ["Ga", 0.1674, 0.1681, 0.0542], ["Ga", 0.3327, 0.5005, 0.0543], ["Ga", 0.5, 0.8313, 0.0554], ["Ga", 0.4985, 0.3338, 0.0541], ["Ga", 0.6646, 0.6671, 0.0553], ["Ga", 0.8338, 0.9994, 0.0552], ["Ga", 0.6677, 0.1682, 0.0562], ["Ga", 0.8335, 0.4993, 0.0562], ["Ga", 0.0024, 0.8362, 0.0556], ["Ga", 0.0024, 0.3341, 0.056], ["N", 0.0, 0.5, 0.0685], ["N", 0.1667, 0.8333, 0.0685], ["N", 0.0, 0.0, 0.0685], ["N", 0.1667, 0.3333, 0.0685], ["N", 0.3333, 0.6667, 0.0685], ["N", 0.3333, 0.1667, 0.0685], ["N", 0.5, 0.5, 0.0685], ["N", 0.6667, 0.8333, 0.0685], ["N", 0.5, 0.0, 0.0685], ["N", 0.6667, 0.3333, 0.0685], ["N", 0.8333, 0.6667, 0.0685], ["N", 0.8333, 0.1667, 0.0685], ["Ga", 0.0, 0.5, 0.1099], ["Ga", 0.1667, 0.8333, 0.1099], ["Ga", 0.0, 0.0, 0.1099], ["Ga", 0.1667, 0.3333, 0.1099], ["Ga", 0.3333, 0.6667, 0.1099], ["Ga", 0.3333, 0.1667, 0.1099], ["Ga", 0.5, 0.5, 0.1099], ["Ga", 0.6667, 0.8333, 0.1099], ["Ga", 0.5, 0.0, 0.1099], ["Ga", 0.6667, 0.3333, 0.1099], ["Ga", 0.8333, 0.6667, 0.1099], ["Ga", 0.8333, 0.1667, 0.1099], ["N", 0.1667, 0.6667, 0.1234], ["N", 0.3333, 1.0, 0.1234], ["N", 0.1667, 0.1667, 0.1234], ["N", 0.3333, 0.5, 0.1234], ["N", 0.5, 0.8333, 0.1234], ["N", 0.5, 0.3333, 0.1234], ["N", 0.6667, 0.6667, 0.1234], ["N", 0.8333, 1.0, 0.1234], ["N", 0.6667, 0.1667, 0.1234], ["N", 0.8333, 0.5, 0.1234], ["N", 0.0, 0.8333, 0.1234], ["N", 1.0, 0.3333, 0.1234], ["Ga", 0.1667, 0.6667, 0.1648], ["Ga", 0.3333, 1.0, 0.1648], ["Ga", 0.1667, 0.1667, 0.1648], ["Ga", 0.3333, 0.5, 0.1648], ["Ga", 0.5, 0.8333, 0.1648], ["Ga", 0.5, 0.3333, 0.1648], ["Ga", 0.6667, 0.6667, 0.1648], ["Ga", 0.8333, 1.0, 0.1648], ["Ga", 0.6667, 0.1667, 0.1648], ["Ga", 0.8333, 0.5, 0.1648], ["Ga", 0.0, 0.8333, 0.1648], ["Ga", 1.0, 0.3333, 0.1648], ["N", 0.0, 0.5, 0.1784], ["N", 0.1667, 0.8333, 0.1784], ["N", 0.0, 0.0, 0.1784], ["N", 0.1667, 0.3333, 0.1784], ["N", 0.3333, 0.6667, 0.1784], ["N", 0.3333, 0.1667, 0.1784], ["N", 0.5, 0.5, 0.1784], ["N", 0.6667, 0.8333, 0.1784], ["N", 0.5, 0.0, 0.1784], ["N", 0.6667, 0.3333, 0.1784], ["N", 0.8333, 0.6667, 0.1784], ["N", 0.8333, 0.1667, 0.1784], ["Ga", 0.0, 0.5, 0.2198], ["Ga", 0.1667, 0.8333, 0.2198], ["Ga", 0.0, 0.0, 0.2198], ["Ga", 0.1667, 0.3333, 0.2198], ["Ga", 0.3333, 0.6667, 0.2198], ["Ga", 0.3333, 0.1667, 0.2198], ["Ga", 0.5, 0.5, 0.2198], ["Ga", 0.6667, 0.8333, 0.2198], ["Ga", 0.5, 0.0, 0.2198], ["Ga", 0.6667, 0.3333, 0.2198], ["Ga", 0.8333, 0.6667, 0.2198], ["Ga", 0.8333, 0.1667, 0.2198], ["N", 0.1667, 0.6667, 0.2333], ["N", 0.3333, 1.0, 0.2333], ["N", 0.1667, 0.1667, 0.2333], ["N", 0.3333, 0.5, 0.2333], ["N", 0.5, 0.8333, 0.2333], ["N", 0.5, 0.3333, 0.2333], ["N", 0.6667, 0.6667, 0.2333], ["N", 0.8333, 1.0, 0.2333], ["N", 0.6667, 0.1667, 0.2333], ["N", 0.8333, 0.5, 0.2333], ["N", 0.0, 0.8333, 0.2333], ["N", 1.0, 0.3333, 0.2333], ["H", 0.3333, 1.0, 0.2549], ["H", 0.1667, 0.1667, 0.2549], ["H", 0.3333, 0.5, 0.2549], ["H", 0.5, 0.8333, 0.2549], ["H", 0.6667, 0.6667, 0.2549], ["H", 0.6667, 0.1667, 0.2549], ["H", 0.8333, 0.5, 0.2549], ["H", 0.0, 0.8333, 0.2549], ["H", 1.0, 0.3333, 0.2549], ["N", 0.8803, 0.0444, 0.7463], ["N", 0.2585, 0.0604, 0.9033], ["Lu", 0.5622, 0.2101, 0.7413], ["O", 0.9254, 0.479, 0.9146], ["O", 0.8371, 0.6785, 0.738], ["Lu", 0.6688, 0.5943, 0.7685], ["O", 0.6564, 0.3518, 0.8465], ["Lu", 0.5403, 0.543, 0.7096], ["O", 0.6384, 0.1393, 0.7777], ["N", 0.3233, 0.1537, 0.9572], ["N", 0.8235, 0.8296, 0.6761], ["O", 0.8547, 0.362, 0.6789], ["O", 0.1619, 0.4824, 0.6776], ["O", 0.6717, 0.3337, 0.635], ["Lu", 0.6613, 0.1572, 0.6731], ["O", 0.8146, 0.7443, 0.8023], ["O", 0.503, 0.1812, 0.6921], ["O", 0.8388, 0.2246, 0.8569], ["N", 0.8165, 0.6441, 0.63], ["O", 0.2157, 0.7207, 0.8284], ["Lu", 0.7272, 0.2915, 0.8096], ["O", 0.8047, 0.8509, 0.8537], ["Ta", 0.1229, 0.9681, 0.9394], ["N", 0.1747, 0.4671, 0.8488], ["N", 0.985, 0.8614, 0.908], ["O", 0.5807, 0.7371, 0.7786], ["Lu", 0.8498, 0.0472, 0.9359], ["N", 0.9331, 0.4733, 0.82], ["Lu", 0.7101, 0.9863, 0.8612], ["Lu", 0.5615, 0.4645, 0.8756], ["N", 0.0035, 0.0163, 0.9598], ["Ta", 0.0361, 0.2829, 0.8613], ["O", 0.6895, 0.3441, 0.9618], ["O", 0.1576, 0.7389, 0.8932], ["N", 0.4844, 0.4993, 0.6334], ["Lu", 0.6744, 0.9636, 0.7695], ["O", 0.0466, 0.1513, 0.84], ["Ta", 0.9871, 0.3302, 0.6551], ["O", 0.494, 0.6618, 0.6746], ["O", 0.0758, 0.8959, 0.8444], ["O", 0.7486, 0.9757, 0.8147], ["Lu", 0.7781, 0.3583, 0.8815], ["Lu", 0.1429, 0.6537, 0.9357], ["O", 0.1243, 0.961, 0.7016], ["O", 0.3367, 0.7026, 0.96], ["Ta", 0.4043, 0.2219, 0.9209], ["Ta", 0.8268, 0.9935, 0.6584], ["N", 0.9465, 0.1598, 0.6851], ["Lu", 0.7964, 0.5757, 0.8276], ["Lu", 0.1313, 0.9794, 0.6558], ["O", 0.3546, 0.8138, 0.6845], ["N", 0.1376, 0.8248, 0.959], ["Lu", 0.8947, 0.8777, 0.7198], ["Ta", 0.2218, 0.3883, 0.9213], ["Lu", 0.9343, 0.5663, 0.722], ["Ta", 0.3292, 0.4785, 0.658], ["O", 0.5019, 0.5458, 0.9614], ["Ta", 0.1229, 0.5406, 0.8161], ["Ta", 0.5139, 0.812, 0.7085], ["Lu", 0.6117, 0.7405, 0.8212], ["Lu", 0.1634, 0.6688, 0.6595], ["Lu", 0.4947, 0.8409, 0.6455], ["O", 0.374, 0.6118, 0.7244], ["Ta", 0.6859, 0.6768, 0.6512], ["N", 0.677, 0.5167, 0.6776], ["O", 0.3415, 0.0879, 0.743], ["O", 0.9774, 0.6417, 0.6801], ["O", 0.5214, 0.0317, 0.6335], ["O", 0.5865, 0.3085, 0.9034], ["O", 0.1611, 0.3458, 0.6337], ["N", 0.3539, 0.3677, 0.6856], ["O", 0.9732, 0.4043, 0.7369], ["O", 0.7492, 0.9181, 0.9009], ["Lu", 0.2753, 0.9038, 0.7196], ["N", 0.8453, 0.1675, 0.6344], ["O", 0.4904, 0.9199, 0.7357], ["O", 0.7087, 0.4486, 0.7894], ["O", 0.799, 0.5999, 0.8746], ["O", 0.7636, 0.2004, 0.9149], ["O", 0.6512, 0.773, 0.7235], ["O", 0.2844, 0.5782, 0.9107], ["O", 0.3148, 0.6482, 0.6318], ["O", 0.8553, 0.1999, 0.9651], ["O", 0.5845, 0.5519, 0.8357], ["O", 0.6763, 0.8746, 0.9599], ["Ta", 0.1871, 0.9077, 0.8756], ["O", 0.1634, 0.8322, 0.6338], ["Lu", 0.3108, 0.7135, 0.867], ["Ta", 0.1861, 0.5266, 0.7399], ["N", 0.1523, 0.6788, 0.7325], ["O", 0.6266, 0.6436, 0.9046], ["O", 0.3568, 0.9368, 0.8638], ["O", 0.7368, 0.183, 0.7205], ["N", 0.6453, 0.9512, 0.6804], ["Lu", 0.482, 0.3047, 0.6587], ["Lu", 0.9462, 0.9483, 0.8198], ["Lu", 0.5154, 0.6989, 0.9369], ["O", 0.0021, 0.4878, 0.9645], ["O", 0.197, 0.5262, 0.7796], ["O", 0.9854, 0.008, 0.6325], ["N", 0.055, 0.2603, 0.9013], ["N", 0.5085, 0.3959, 0.7415], ["N", 0.9869, 0.4872, 0.6333], ["Lu", 0.2946, 0.2454, 0.7271], ["O", 0.3068, 0.149, 0.635], ["Ta", 0.8361, 0.34, 0.9434], ["O", 0.1804, 0.3556, 0.9596], ["Ta", 0.8249, 0.5075, 0.6553], ["Ta", 0.9222, 0.206, 0.7244], ["Ta", 0.8103, 0.7728, 0.8898], ["N", 0.368, 0.3633, 0.9065], ["N", 0.6817, 0.8364, 0.6306], ["O", 0.5211, 0.8013, 0.8554], ["O", 0.143, 0.3198, 0.7334]]}, "structure_after_r2scan": {"lattice_angstrom": [[9.567, 5.524, 0.0], [-9.567, 5.524, 0.0], [0.0, 0.0, 47.27]], "sites_fractional": [["Ga", 0.9966, 0.496, 0.5938], ["Ga", 0.1648, 0.8308, 0.5945], ["Ga", 0.995, 0.0003, 0.593], ["Ga", 0.1635, 0.3311, 0.593], ["Ga", 0.3258, 0.6589, 0.592], ["Ga", 0.3259, 0.1605, 0.5953], ["Ga", 0.4971, 0.4971, 0.5937], ["Ga", 0.6685, 0.8314, 0.5916], ["Ga", 0.5013, 0.0091, 0.5946], ["Ga", 0.6671, 0.3319, 0.5943], ["Ga", 0.8318, 0.6644, 0.591], ["Ga", 0.831, 0.1642, 0.5943], ["N", 0.1622, 0.6646, 0.5799], ["N", 0.3306, 0.9981, 0.5806], ["N", 0.1647, 0.1656, 0.5802], ["N", 0.3301, 0.4959, 0.5792], ["N", 0.4961, 0.8334, 0.5815], ["N", 0.4966, 0.3271, 0.5813], ["N", 0.6629, 0.6624, 0.5784], ["N", 0.8315, 0.0003, 0.5787], ["N", 0.668, 0.1684, 0.5799], ["N", 0.8312, 0.4959, 0.5792], ["N", 0.0002, 0.8346, 0.5801], ["N", 0.9981, 0.3307, 0.5797], ["Ga", 0.1655, 0.6665, 0.5387], ["Ga", 0.3331, 0.9999, 0.5393], ["Ga", 0.167, 0.1669, 0.5389], ["Ga", 0.333, 0.4992, 0.5383], ["Ga", 0.4994, 0.834, 0.5393], ["Ga", 0.4996, 0.3321, 0.5395], ["Ga", 0.6658, 0.6658, 0.538], ["Ga", 0.8336, 0.0008, 0.5382], ["Ga", 0.6673, 0.1672, 0.5389], ["Ga", 0.8329, 0.4987, 0.5384], ["Ga", 0.0006, 0.834, 0.5388], ["Ga", 0.9997, 0.333, 0.5388], ["N", 0.0, 0.5, 0.5251], ["N", 0.1667, 0.8333, 0.5251], ["N", 0.0, 0.0, 0.5251], ["N", 0.1667, 0.3333, 0.5251], ["N", 0.3333, 0.6667, 0.5251], ["N", 0.3333, 0.1667, 0.5251], ["N", 0.5, 0.5, 0.5251], ["N", 0.6667, 0.8333, 0.5251], ["N", 0.5, 0.0, 0.5251], ["N", 0.6667, 0.3333, 0.5251], ["N", 0.8333, 0.6667, 0.5251], ["N", 0.8333, 0.1667, 0.5251], ["Ga", 0.0, 0.5, 0.4837], ["Ga", 0.1667, 0.8333, 0.4837], ["Ga", 0.0, 0.0, 0.4837], ["Ga", 0.1667, 0.3333, 0.4837], ["Ga", 0.3333, 0.6667, 0.4837], ["Ga", 0.3333, 0.1667, 0.4837], ["Ga", 0.5, 0.5, 0.4837], ["Ga", 0.6667, 0.8333, 0.4837], ["Ga", 0.5, 0.0, 0.4837], ["Ga", 0.6667, 0.3333, 0.4837], ["Ga", 0.8333, 0.6667, 0.4837], ["Ga", 0.8333, 0.1667, 0.4837], ["N", 0.1667, 0.6667, 0.4701], ["N", 0.3333, 1.0, 0.4701], ["N", 0.1667, 0.1667, 0.4701], ["N", 0.3333, 0.5, 0.4701], ["N", 0.5, 0.8333, 0.4701], ["N", 0.5, 0.3333, 0.4701], ["N", 0.6667, 0.6667, 0.4701], ["N", 0.8333, 1.0, 0.4701], ["N", 0.6667, 0.1667, 0.4701], ["N", 0.8333, 0.5, 0.4701], ["N", 0.0, 0.8333, 0.4701], ["N", 1.0, 0.3333, 0.4701], ["Ga", 0.1667, 0.6667, 0.4287], ["Ga", 0.3333, 1.0, 0.4287], ["Ga", 0.1667, 0.1667, 0.4287], ["Ga", 0.3333, 0.5, 0.4287], ["Ga", 0.5, 0.8333, 0.4287], ["Ga", 0.5, 0.3333, 0.4287], ["Ga", 0.6667, 0.6667, 0.4287], ["Ga", 0.8333, 1.0, 0.4287], ["Ga", 0.6667, 0.1667, 0.4287], ["Ga", 0.8333, 0.5, 0.4287], ["Ga", 0.0, 0.8333, 0.4287], ["Ga", 1.0, 0.3333, 0.4287], ["N", 0.0, 0.5, 0.4152], ["N", 0.1667, 0.8333, 0.4152], ["N", 0.0, 0.0, 0.4152], ["N", 0.1667, 0.3333, 0.4152], ["N", 0.3333, 0.6667, 0.4152], ["N", 0.3333, 0.1667, 0.4152], ["N", 0.5, 0.5, 0.4152], ["N", 0.6667, 0.8333, 0.4152], ["N", 0.5, 0.0, 0.4152], ["N", 0.6667, 0.3333, 0.4152], ["N", 0.8333, 0.6667, 0.4152], ["N", 0.8333, 0.1667, 0.4152], ["Ga", 0.0, 0.5, 0.3738], ["Ga", 0.1667, 0.8333, 0.3738], ["Ga", 0.0, 0.0, 0.3738], ["Ga", 0.1667, 0.3333, 0.3738], ["Ga", 0.3333, 0.6667, 0.3738], ["Ga", 0.3333, 0.1667, 0.3738], ["Ga", 0.5, 0.5, 0.3738], ["Ga", 0.6667, 0.8333, 0.3738], ["Ga", 0.5, 0.0, 0.3738], ["Ga", 0.6667, 0.3333, 0.3738], ["Ga", 0.8333, 0.6667, 0.3738], ["Ga", 0.8333, 0.1667, 0.3738], ["N", 0.1667, 0.6667, 0.3602], ["N", 0.3333, 1.0, 0.3602], ["N", 0.1667, 0.1667, 0.3602], ["N", 0.3333, 0.5, 0.3602], ["N", 0.5, 0.8333, 0.3602], ["N", 0.5, 0.3333, 0.3602], ["N", 0.6667, 0.6667, 0.3602], ["N", 0.8333, 1.0, 0.3602], ["N", 0.6667, 0.1667, 0.3602], ["N", 0.8333, 0.5, 0.3602], ["N", 0.0, 0.8333, 0.3602], ["N", 1.0, 0.3333, 0.3602], ["H", 0.3333, 1.0, 0.3387], ["H", 0.1667, 0.1667, 0.3387], ["H", 0.3333, 0.5, 0.3387], ["H", 0.5, 0.8333, 0.3387], ["H", 0.6667, 0.6667, 0.3387], ["H", 0.6667, 0.1667, 0.3387], ["H", 0.8333, 0.5, 0.3387], ["H", 0.0, 0.8333, 0.3387], ["H", 1.0, 0.3333, 0.3387], ["Ga", 0.0052, 0.5002, 0.0031], ["Ga", 0.1657, 0.8295, 0.998], ["Ga", 0.0036, 0.0039, 0.9979], ["Ga", 0.171, 0.3361, 0.9986], ["Ga", 0.3352, 0.6688, 0.9977], ["Ga", 0.3324, 0.1661, 0.9963], ["Ga", 0.4995, 0.5032, 0.9982], ["Ga", 0.6729, 0.8409, 0.9978], ["Ga", 0.5, 0.9997, 0.0066], ["Ga", 0.6656, 0.3351, 0.0004], ["Ga", 0.8368, 0.6708, 0.0066], ["Ga", 0.8406, 0.1695, 0.0037], ["N", 0.1707, 0.6691, 0.014], ["N", 0.3323, 0.9994, 0.0131], ["N", 0.1704, 0.1695, 0.0127], ["N", 0.3347, 0.5036, 0.0132], ["N", 0.5038, 0.8341, 0.0133], ["N", 0.4991, 0.3343, 0.0122], ["N", 0.6691, 0.6716, 0.0131], ["N", 0.8368, 0.0006, 0.014], ["N", 0.6685, 0.1687, 0.0141], ["N", 0.8344, 0.501, 0.0141], ["N", 0.004, 0.8372, 0.014], ["N", 0.007, 0.3352, 0.0155], ["Ga", 0.1686, 0.6681, 0.0547], ["Ga", 0.3311, 0.0003, 0.0548], ["Ga", 0.1673, 0.1676, 0.0538], ["Ga", 0.3326, 0.5001, 0.0541], ["Ga", 0.5001, 0.8312, 0.055], ["Ga", 0.4983, 0.3331, 0.0538], ["Ga", 0.665, 0.6671, 0.0549], ["Ga", 0.8341, 0.9988, 0.0548], ["Ga", 0.6677, 0.1679, 0.0559], ["Ga", 0.8335, 0.4993, 0.0558], ["Ga", 0.0023, 0.836, 0.0552], ["Ga", 0.0027, 0.3338, 0.0558], ["N", 0.0, 0.5, 0.0685], ["N", 0.1667, 0.8333, 0.0685], ["N", 0.0, 0.0, 0.0685], ["N", 0.1667, 0.3333, 0.0685], ["N", 0.3333, 0.6667, 0.0685], ["N", 0.3333, 0.1667, 0.0685], ["N", 0.5, 0.5, 0.0685], ["N", 0.6667, 0.8333, 0.0685], ["N", 0.5, 0.0, 0.0685], ["N", 0.6667, 0.3333, 0.0685], ["N", 0.8333, 0.6667, 0.0685], ["N", 0.8333, 0.1667, 0.0685], ["Ga", 0.0, 0.5, 0.1099], ["Ga", 0.1667, 0.8333, 0.1099], ["Ga", 0.0, 0.0, 0.1099], ["Ga", 0.1667, 0.3333, 0.1099], ["Ga", 0.3333, 0.6667, 0.1099], ["Ga", 0.3333, 0.1667, 0.1099], ["Ga", 0.5, 0.5, 0.1099], ["Ga", 0.6667, 0.8333, 0.1099], ["Ga", 0.5, 0.0, 0.1099], ["Ga", 0.6667, 0.3333, 0.1099], ["Ga", 0.8333, 0.6667, 0.1099], ["Ga", 0.8333, 0.1667, 0.1099], ["N", 0.1667, 0.6667, 0.1234], ["N", 0.3333, 1.0, 0.1234], ["N", 0.1667, 0.1667, 0.1234], ["N", 0.3333, 0.5, 0.1234], ["N", 0.5, 0.8333, 0.1234], ["N", 0.5, 0.3333, 0.1234], ["N", 0.6667, 0.6667, 0.1234], ["N", 0.8333, 1.0, 0.1234], ["N", 0.6667, 0.1667, 0.1234], ["N", 0.8333, 0.5, 0.1234], ["N", 0.0, 0.8333, 0.1234], ["N", 1.0, 0.3333, 0.1234], ["Ga", 0.1667, 0.6667, 0.1648], ["Ga", 0.3333, 1.0, 0.1648], ["Ga", 0.1667, 0.1667, 0.1648], ["Ga", 0.3333, 0.5, 0.1648], ["Ga", 0.5, 0.8333, 0.1648], ["Ga", 0.5, 0.3333, 0.1648], ["Ga", 0.6667, 0.6667, 0.1648], ["Ga", 0.8333, 1.0, 0.1648], ["Ga", 0.6667, 0.1667, 0.1648], ["Ga", 0.8333, 0.5, 0.1648], ["Ga", 0.0, 0.8333, 0.1648], ["Ga", 1.0, 0.3333, 0.1648], ["N", 0.0, 0.5, 0.1784], ["N", 0.1667, 0.8333, 0.1784], ["N", 0.0, 0.0, 0.1784], ["N", 0.1667, 0.3333, 0.1784], ["N", 0.3333, 0.6667, 0.1784], ["N", 0.3333, 0.1667, 0.1784], ["N", 0.5, 0.5, 0.1784], ["N", 0.6667, 0.8333, 0.1784], ["N", 0.5, 0.0, 0.1784], ["N", 0.6667, 0.3333, 0.1784], ["N", 0.8333, 0.6667, 0.1784], ["N", 0.8333, 0.1667, 0.1784], ["Ga", 0.0, 0.5, 0.2198], ["Ga", 0.1667, 0.8333, 0.2198], ["Ga", 0.0, 0.0, 0.2198], ["Ga", 0.1667, 0.3333, 0.2198], ["Ga", 0.3333, 0.6667, 0.2198], ["Ga", 0.3333, 0.1667, 0.2198], ["Ga", 0.5, 0.5, 0.2198], ["Ga", 0.6667, 0.8333, 0.2198], ["Ga", 0.5, 0.0, 0.2198], ["Ga", 0.6667, 0.3333, 0.2198], ["Ga", 0.8333, 0.6667, 0.2198], ["Ga", 0.8333, 0.1667, 0.2198], ["N", 0.1667, 0.6667, 0.2333], ["N", 0.3333, 1.0, 0.2333], ["N", 0.1667, 0.1667, 0.2333], ["N", 0.3333, 0.5, 0.2333], ["N", 0.5, 0.8333, 0.2333], ["N", 0.5, 0.3333, 0.2333], ["N", 0.6667, 0.6667, 0.2333], ["N", 0.8333, 1.0, 0.2333], ["N", 0.6667, 0.1667, 0.2333], ["N", 0.8333, 0.5, 0.2333], ["N", 0.0, 0.8333, 0.2333], ["N", 1.0, 0.3333, 0.2333], ["H", 0.3333, 1.0, 0.2549], ["H", 0.1667, 0.1667, 0.2549], ["H", 0.3333, 0.5, 0.2549], ["H", 0.5, 0.8333, 0.2549], ["H", 0.6667, 0.6667, 0.2549], ["H", 0.6667, 0.1667, 0.2549], ["H", 0.8333, 0.5, 0.2549], ["H", 0.0, 0.8333, 0.2549], ["H", 1.0, 0.3333, 0.2549], ["N", 0.8791, 0.0245, 0.7456], ["N", 0.2649, 0.0372, 0.9034], ["Lu", 0.5651, 0.1967, 0.7443], ["O", 0.9285, 0.4585, 0.9145], ["O", 0.8332, 0.6545, 0.7381], ["Lu", 0.6657, 0.5581, 0.7686], ["O", 0.6581, 0.3248, 0.8471], ["Lu", 0.5303, 0.5245, 0.7106], ["O", 0.6383, 0.1084, 0.7789], ["N", 0.3233, 0.1371, 0.9572], ["N", 0.8405, 0.8332, 0.675], ["O", 0.8538, 0.3603, 0.6796], ["O", 0.1618, 0.4752, 0.6779], ["O", 0.6713, 0.3311, 0.6349], ["Lu", 0.6647, 0.152, 0.6762], ["O", 0.8196, 0.7149, 0.8023], ["O", 0.4998, 0.1728, 0.6929], ["O", 0.8378, 0.1944, 0.8576], ["N", 0.8128, 0.6392, 0.6302], ["O", 0.2172, 0.6898, 0.8276], ["Lu", 0.7278, 0.2578, 0.8108], ["O", 0.8084, 0.8205, 0.8535], ["Ta", 0.1239, 0.9498, 0.9388], ["N", 0.1788, 0.4373, 0.8489], ["N", 0.9966, 0.837, 0.9071], ["O", 0.5829, 0.7061, 0.7782], ["Lu", 0.8543, 0.0391, 0.9344], ["N", 0.9357, 0.4415, 0.8204], ["Lu", 0.7178, 0.9582, 0.8598], ["Lu", 0.5649, 0.4393, 0.875], ["N", 0.0047, 0.0008, 0.9585], ["Ta", 0.0372, 0.256, 0.8618], ["O", 0.6874, 0.3313, 0.9619], ["O", 0.1592, 0.7089, 0.8928], ["N", 0.4823, 0.4898, 0.6333], ["Lu", 0.6729, 0.9355, 0.7689], ["O", 0.0429, 0.1181, 0.8418], ["Ta", 0.9876, 0.325, 0.6552], ["O", 0.492, 0.6516, 0.6746], ["O", 0.0788, 0.8679, 0.8444], ["O", 0.7555, 0.9458, 0.814], ["Lu", 0.7823, 0.3321, 0.8814], ["Lu", 0.1462, 0.6368, 0.9355], ["O", 0.1389, 0.966, 0.703], ["O", 0.3414, 0.6903, 0.9595], ["Ta", 0.4082, 0.2001, 0.9209], ["Ta", 0.8265, 0.9899, 0.6585], ["N", 0.9441, 0.1579, 0.6847], ["Lu", 0.8031, 0.5469, 0.8271], ["Lu", 0.124, 0.969, 0.6566], ["O", 0.355, 0.8054, 0.6849], ["N", 0.1401, 0.8095, 0.9589], ["Lu", 0.8879, 0.8548, 0.72], ["Ta", 0.2278, 0.3705, 0.9209], ["Lu", 0.9291, 0.5426, 0.7212], ["Ta", 0.3305, 0.4709, 0.6581], ["O", 0.5081, 0.5345, 0.9611], ["Ta", 0.1259, 0.5093, 0.8159], ["Ta", 0.5142, 0.7984, 0.7079], ["Lu", 0.6144, 0.71, 0.8207], ["Lu", 0.1625, 0.6628, 0.6602], ["Lu", 0.4941, 0.8372, 0.6456], ["O", 0.3732, 0.5965, 0.724], ["Ta", 0.6881, 0.6733, 0.653], ["N", 0.678, 0.5152, 0.6779], ["O", 0.3464, 0.0688, 0.7455], ["O", 0.9772, 0.639, 0.6804], ["O", 0.5201, 0.0273, 0.6335], ["O", 0.5914, 0.2877, 0.9038], ["O", 0.1597, 0.3431, 0.6332], ["N", 0.3504, 0.3543, 0.6848], ["O", 0.9748, 0.3861, 0.7375], ["O", 0.7599, 0.8971, 0.9006], ["Lu", 0.2778, 0.8865, 0.7213], ["N", 0.8456, 0.1635, 0.6343], ["O", 0.4893, 0.8992, 0.7368], ["O", 0.7084, 0.4111, 0.7886], ["O", 0.8029, 0.5757, 0.8742], ["O", 0.7659, 0.1816, 0.9162], ["O", 0.6523, 0.7592, 0.7226], ["O", 0.295, 0.5612, 0.9101], ["O", 0.3143, 0.6458, 0.6316], ["O", 0.8631, 0.1913, 0.9654], ["O", 0.5873, 0.5209, 0.8345], ["O", 0.6767, 0.8651, 0.9592], ["Ta", 0.1854, 0.8791, 0.8761], ["O", 0.161, 0.8254, 0.634], ["Lu", 0.3131, 0.6867, 0.8663], ["Ta", 0.1856, 0.5079, 0.7394], ["N", 0.1485, 0.6582, 0.7322], ["O", 0.633, 0.6219, 0.9048], ["O", 0.3546, 0.907, 0.864], ["O", 0.7378, 0.1728, 0.7215], ["N", 0.6471, 0.9422, 0.6809], ["Lu", 0.4791, 0.2922, 0.6582], ["Lu", 0.9506, 0.9197, 0.8189], ["Lu", 0.521, 0.6847, 0.9357], ["O", 0.9995, 0.4782, 0.9649], ["O", 0.1991, 0.501, 0.7791], ["O", 0.9879, 0.008, 0.632], ["N", 0.0577, 0.2395, 0.9022], ["N", 0.5067, 0.3744, 0.7411], ["N", 0.9859, 0.4838, 0.6338], ["Lu", 0.291, 0.2138, 0.7249], ["O", 0.3025, 0.1394, 0.6346], ["Ta", 0.8354, 0.3263, 0.9439], ["O", 0.1853, 0.3484, 0.9595], ["Ta", 0.8237, 0.5036, 0.6555], ["Ta", 0.9251, 0.1906, 0.7248], ["Ta", 0.8167, 0.7482, 0.8898], ["N", 0.3697, 0.3388, 0.9058], ["N", 0.6811, 0.8307, 0.6312], ["O", 0.5252, 0.7754, 0.855], ["O", 0.1413, 0.2976, 0.7321]]}, "definitions": "The barrier for holes is the channel's valence edge less the insulator's, and that for electrons is the insulator's conduction edge less the channel's. By our own rule, the glass's valence edge passes over one filled level for every 20 anions, which in oxides usually puts it 0.2 to 0.7 eV under the highest, and with nitrogen can put it further. Its conduction edge passes over up to as many empty levels that are spread over fewer than ten atoms.", "run_times": ["r²SCAN and HSE06 on the channel's crystal (4 atoms): 11 s on 16 vCPUs (Intel Xeon).", "melt, quench and vibrations of the glass with PET-MAD, 6 runs (106 atoms): 2,332 to 2,651 s each on 4 vCPUs (AMD EPYC).", "r²SCAN relaxation of the glass in the DFT code, 6 runs (106 atoms): 667 to 1,831 s each on 16 vCPUs (AMD EPYC, Intel Xeon).", "levels of the glass in the DFT code, once with HSE06 and twice with dielectric-dependent PBE0, 6 runs (106 atoms): 679 to 991 s each on 16 vCPUs (Intel Xeon).", "melt and quench of the insulator on the channel with PET-MAD, 10 runs (282 atoms): 724 to 1,543 s each on 16 vCPUs (AMD EPYC, Intel Xeon).", "r²SCAN relaxation of the stack in the DFT code, 10 runs (372 atoms): 419 to 1,287 s each on 16 vCPUs (Intel Xeon)."]}